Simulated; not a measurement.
{"formula": "CaYCuSe3", "space_group": "P2_1/m", "property": "effective masses", "method": {"name": "r²SCAN without spin–orbit coupling or phonons, as the bare bands' conductivity masses, averaged over each edge's carriers at 300 K", "program": "The DFT code and BoltzTraP2 26.3.1"}, "notes": ["A carrier's mass is the harmonic mean over directions.", "The distance to the next band is the least at one k-point, among the states within 0.1 eV of the edge.", "Values are capped at 50 mₑ. A heavier mass is only rough, and the interpolation's noise can make it far too light.", "Coordinates of k are in the reciprocal axes of the conventional cell.", "The remaining notes are on the crystal's structure and ground state.", "r²SCAN puts Cu's and Ag's filled d levels too high, so such a compound's gap is typically 0.6 to 1.1 eV too narrow, and can close."], "caution": "Some of these results are doubtful; see the notes after them.", "structure": {"cell": {"a": 8.258, "b": 3.987, "c": 8.954, "beta": 102.49}, "sites": [["Ca", "2e", 0.1858, 0.25, 0.244], ["Y", "2e", 0.6741, 0.25, 0.1715], ["Cu", "2e", 0.0793, 0.25, 0.58], ["Se", "2e", 0.0904, 0.25, 0.8588], ["Se", "2e", 0.5759, 0.25, 0.8382], ["Se", "2e", 0.7695, 0.25, 0.4923]], "relaxed_in": "r²SCAN", "starting_structure": "a calculated one from the Open Quantum Materials Database"}, "values": {"electron_mass_mₑ": 0.5, "electron_masses_by_direction_mₑ": {"along b": 0.3, "along a": 0.38, "normal to the ab plane": "over 50"}, "electron_density_of_states_mass_mₑ": 1.2, "effective_density_of_conduction_states_at_300_K_per_cm3": 3.2e+19, "conduction_bottom_at": "zone-boundary point k = (0, 0, 0.5)", "distance_to_the_next_conduction_band_eV": 0.5, "hole_mass_mₑ": 1.1, "hole_masses_by_direction_mₑ": {"along b": 0.38, "at 20° from the normal to the bc plane": 12, "at 20° from c": 37}, "hole_density_of_states_mass_mₑ": 3.6, "effective_density_of_valence_states_at_300_K_per_cm3": 1.7e+20, "valence_top_at": "Γ", "distance_to_the_next_valence_band_eV": 0.26}, "ground_state": {"method": "r²SCAN", "program": "dft", "energy_above_hull_meV_per_atom": 6, "magnetic_order": "none"}, "notes_on_the_results": {"notes": ["Electrons, whose edge lies at the zone-boundary point k = (0, 0, 0.5): 0.30 mₑ along b, 0.38 along a and 79 normal to the ab plane, with a harmonic mean of 0.50. Their density-of-states mass, with all bands and valleys, is 1.18 mₑ. At the edge's own wavevector, the next band lies 0.55 eV higher. Among the states within 0.1 eV of the edge, that vertical distance falls to about 0.50 eV.", "HSE06 puts the conduction bottom at Γ, so the electrons' masses may differ from these.", "The gap of these bands, 0.82 eV, is well under HSE06's with spin–orbit coupling, 1.43, so a light band's mass is probably too light.", "The remaining notes are on the crystal's structure and ground state.", "The crystal's relaxation moved far from the starting structure.", "The crystal lies 6 meV per atom above another structure of this formula, one from OQMD in space group Pnma."], "on_the_method": {"known_error": "These bands' gap is far from HSE06's, which our tests don't cover, and a light band's mass can then be off by a factor of two or more."}}, "run_times": {"this_property": ["r²SCAN single point with band energies, 6 runs (12 atoms, 80 k-points): from 10 s (bands at 56 k-points) to 29 s (bands at 320 k-points) on 16 vCPUs (AMD EPYC), summing to 1.8 min.", "BoltzTraP2, band interpolation and Boltzmann transport (12 atoms, 3 bands, 677 irreducible k-points): 24 s on 4 vCPUs (Intel Xeon).", "Together these used 30 vCPU-minutes."]}}